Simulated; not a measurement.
{"formula": "Ba3IrN3", "space_group": "P6_3/m", "property": "plasma frequency and Fermi velocity", "method": {"name": "r²SCAN", "program": "The DFT code and BoltzTraP2 26.3.1", "known_error": "In our tests on 28 metals, its plasma frequencies missed the measured ones by 13% in the median and were mostly too high, most of all in the magnets Fe and FeSn, at 1.7 and 2.6 times the measured."}, "notes": ["BoltzTraP2 interpolated the bands from 234 irreducible k-points. The sums over the Fermi surface are at 300 K, without spin–orbit coupling. The plasma frequency is Drude's, unscreened. All electrons are taken to have one mean free path λ, which isn't calculated. Correlations that make electrons heavier are left out.", "These are the figures of the magnetic order that is given, and can change much with that order.", "The remaining notes are on the crystal's structure and ground state.", "r²SCAN can give a metal moments that are too large, or that the real one lacks, and can choose the wrong order."], "caution": "Some of these results are doubtful; see the notes after them.", "values": {"plasma_frequency_eV": 1.61, "rms_fermi_velocity_1e5_m_per_s": 2.89, "resistivity_times_mean_free_path_1e-16_ohm_m2": 54.9, "lowest_plasma_frequency_eV": 0.13, "highest_plasma_frequency_eV": 2.79, "resistivity_times_mean_free_path_along_best_axis_1e-16_ohm_m2": 18.4, "resistivity_times_mean_free_path_along_worst_axis_1e-16_ohm_m2": null}, "structure": {"cell": {"a": 8.127, "c": 5.585}, "sites": [["Ba", "6h", 0.3634, 0.1007, 0.25], ["Ir", "2c", "1/3", "2/3", 0.25], ["N", "6h", 0.1134, 0.6849, 0.25]], "relaxed_in": "r²SCAN", "starting_structure": "a calculated one from the Materials Project"}, "ground_state": {"method": "r²SCAN", "program": "dft", "energy_above_hull_meV_per_atom": 52, "magnetic_order": "antiferromagnetic"}, "notes_on_the_results": {"notes": ["The plasma frequency is 0.13 eV in the ab plane and 2.79 along c, with a root mean square of 1.61. On their own k-mesh, these sums have 0.27 states per eV and atom at the Fermi level.", "The resistivity times λ is 5300 × 10⁻¹⁶ Ω m² in the ab plane and 18.4 along c, with a harmonic mean of 54.9. A product of over 999 isn't given as a value, since it is only rough, and the k-mesh's noise can make it far too low.", "A plasma frequency under 0.2 eV may be mostly the k-mesh's noise.", "Its free electrons move almost only along one direction. Such a metal often opens a gap by a Peierls distortion, which needs a larger cell or less symmetry than the relaxation allows."]}, "run_times": {"this_property": ["r²SCAN single point with band energies, 5 runs (14 atoms, 324 k-points, spin-polarised): from 36 s (bands at 40 k-points) to 1.7 min (bands at 320 k-points) on 16 vCPUs (AMD EPYC), summing to 5.4 min.", "BoltzTraP2, band interpolation and Boltzmann transport, 3 runs (14 atoms, 12 bands): from 2 s (40 irreducible k-points) to 3 s (234 irreducible k-points) on 4 vCPUs (AMD EPYC), summing to 7 s.", "Together these used 86 vCPU-minutes."]}}